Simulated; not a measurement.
{"formula": "Hg2OI", "space_group": "C2/c", "property": "lattice thermal conductivity", "of": {"temperature_K": 300}, "method": {"name": "the phonons' Boltzmann equation with three-phonon, four-phonon and isotope scattering, and wave-like tunnelling between branches, on forces from r²SCAN+rVV10", "program": "The DFT code, phono3py 4.13 and FourPhonon 1.3, with our own scripts for the force constants", "known_error": "In our test of r²SCAN near 300 K on 7 crystals with such strongly damped phonons, it was typically a factor of 1.4 from the measured value, and mostly too low."}, "notes": ["The conductivity is a mean over directions, for the perfect lattice as it is at 0 K, whether or not that survives to this temperature.", "The force constants were fitted to the forces in 86 randomly displaced supercells, with Born charges found by perturbation theory with r²SCAN.", "The strongest bonds set the cubic forces' share, which says little of a loosely held atom.", "The carriers' medians are weighted by the heat that each mode carries, and that of the free path needn't be the product of the other two. These medians follow whichever modes still carry the heat, so more scattering can raise them.", "The carriers' speed along a direction is only its part that way, and the figures that name no direction are of the mean.", "Branches are counted from the lowest at each wavevector.", "The phonons' mesh has 486 wavevectors, and a listed mode's share of the heat is that of all its equivalent wavevectors together. The modes nearest Γ also stand for the longer waves that the mesh misses, so their shares, and those of the lowest frequencies, depend on the mesh. The four-phonon rates are sampled at random, so the lifetime and share of a mode that is scattered mostly that way can be far off.", "Tunnelling between branches is in the conductivity, and is left out of the shares of the heat and of the medians.", "An element's sites are numbered in the order in which the structure lists them.", "Wavevectors q are in the reciprocal axes of the conventional cell.", "The values leave out spin–orbit coupling.", "The remaining notes are on the crystal's structure and ground state.", "The gap in r²SCAN+rVV10 is typically 20 to 30% too narrow, by our tests."], "caution": "Some of these results are doubtful; see the notes after them.", "values": {"conductivity_W_per_m_K": 0.73, "conductivity_by_axis_W_per_m_K": {"a": 1.0, "b": 0.82, "c": 0.41}, "principal_conductivities_W_per_m_K": [0.38, 0.82, 1.0], "isotopically_pure_conductivity_W_per_m_K": 0.73, "conductivity_in_100_nm_grains_W_per_m_K": 0.68, "conductivity_by_axis_within_one_100_nm_grain_W_per_m_K": {"a": 0.95, "b": 0.75, "c": 0.37}, "frequency_below_which_heat_is_carried_in_100_nm_grains_cm-1": {"50%": 42, "90%": 183}, "percent_of_heat_by_the_lowest_three_branches_in_100_nm_grains": 34, "lattice_thermal_diffusivity_mm2_per_s": 0.48, "isochoric_heat_capacity_MJ_per_m3_K": 1.52, "heat_carriers": {"median_free_path_nm": 3.0, "median_speed_km_per_s": 1.0, "median_lifetime_ps": 3.5, "percent_of_heat_capacity_that_carries_half_the_heat": 6.0}, "heat_carriers_along_the_best_direction": {"median_speed_km_per_s": 0.81, "median_lifetime_ps": 3.3, "percent_of_heat_capacity_that_carries_half_the_heat": 4.0}, "heat_carriers_along_the_worst_direction": {"median_speed_km_per_s": 0.66, "median_lifetime_ps": 6.7, "percent_of_heat_capacity_that_carries_half_the_heat": 1.1}, "frequency_below_which_heat_is_carried_cm-1": {"50%": 36, "90%": 178}, "percent_of_heat_by_frequency_cm-1": {"0 to 50": 58, "50 to 100": 15, "100 to 150": 16, "150 to 200": 2, "200 to 250": 1, "250 to 300": 4, "over 300": 4}, "percent_of_heat_by_branch": {"1": 16, "2": 15, "3": 7, "4": 4, "5": 3, "6": 3, "7 to 48": 52}, "modes_that_carry_the_most_heat": [{"branch": 3, "at": "q = (0, 1/9, 0)", "equivalent_wavevectors": 2, "frequency_cm-1": 14, "speed_km_per_s": 2.6, "lifetime_ps": 17, "percent_of_heat": 1.5}, {"branch": 2, "at": "q = (1/3, 1/9, 0)", "equivalent_wavevectors": 4, "frequency_cm-1": 11, "speed_km_per_s": 1.4, "lifetime_ps": 27, "percent_of_heat": 1.4}, {"branch": 3, "at": "q = (0, 1/9, 1/9)", "equivalent_wavevectors": 4, "frequency_cm-1": 17, "speed_km_per_s": 2.1, "lifetime_ps": 11, "percent_of_heat": 1.3}, {"branch": 3, "at": "q = (0, 0, 1/9)", "equivalent_wavevectors": 2, "frequency_cm-1": 12, "speed_km_per_s": 1.9, "lifetime_ps": 21, "percent_of_heat": 1.1}, {"branch": 2, "at": "q = (0, 1/9, 0)", "equivalent_wavevectors": 2, "frequency_cm-1": 5, "speed_km_per_s": 1.0, "lifetime_ps": 76, "percent_of_heat": 1.1}, {"branch": 1, "at": "q = (0, 1/9, 1/9)", "equivalent_wavevectors": 4, "frequency_cm-1": 7, "speed_km_per_s": 0.97, "lifetime_ps": 41, "percent_of_heat": 0.9}, {"branch": 1, "at": "q = (0, 0, 1/9)", "equivalent_wavevectors": 2, "frequency_cm-1": 4, "speed_km_per_s": 0.83, "lifetime_ps": 88, "percent_of_heat": 0.9}, {"branch": 2, "at": "q = (1/3, 0, 0)", "equivalent_wavevectors": 2, "frequency_cm-1": 5, "speed_km_per_s": 0.91, "lifetime_ps": 58, "percent_of_heat": 0.8}], "heat_capacity_weighted_anharmonic_linewidth_percent_of_frequency": 5.0, "cubic_forces_at_classical_thermal_displacements_percent_of_harmonic": 22, "four_phonon_percent_of_heat_carrying_phonons_scattering": 17, "tunnelling_percent_of_conductivity": 26}, "structure": {"cell": {"a": 17.798, "b": 6.985, "c": 6.619, "beta": 101.97}, "sites": [["Hg", "8f", 0.0735, 0.161, 0.2772], ["Hg", "8f", 0.2477, 0.0978, 0.7251], ["O", "8f", 0.1966, 0.1453, 0.3359], ["I", "8f", 0.1115, 0.3293, 0.8157]], "relaxed_in": "r²SCAN+rVV10", "starting_structure": "a measured one from the Crystallography Open Database"}, "ground_state": {"method": "r²SCAN+rVV10", "program": "dft", "energy_above_hull_meV_per_atom": 0, "magnetic_order": "none"}, "notes_on_the_results": {"notes": ["The direction of the lowest principal value lies along the normal to a and b.", "The conductivity would be 17% higher without four-phonon scattering, and 1% lower in the relaxation-time approximation.", "Our own correction for the longest sound waves, which phono3py's mesh samples poorly, gives 5% of the conductivity.", "The grains' walls are taken to scatter every phonon. The conductivity in grains includes 0.19 W/(m K) of tunnelling, which was calculated again with the walls' scattering added to the modes' widths. The values by axis within one grain include tunnelling.", "Tunnelling isn't calculated again for the mean values without four-phonon scattering and with one isotope of each element, but is held at 0.19 W/(m K).", "By the fitted force constants, the lowest optical mode at Γ is 21 cm⁻¹, with 76% of its kinetic energy on Hg (48% on Hg1 and 28% on Hg2) and 22% on I; and the lowest mode of the waves that double the cell, at the zone-boundary point q = (1, 0, 0), is 13 cm⁻¹, moving the atoms mostly along c, with 72% of its kinetic energy on Hg (63% on Hg2) and 24% on I. Under 40 cm⁻¹ the fit can be off by tens of cm⁻¹, and can hide a weak instability. A mode can be low because its atoms are heavy, so these shares needn't show which atom is held most loosely.", "At 300 K its phonons are strongly damped. Heat then also shifts their frequencies, which is left out, and can change the value by a third or more.", "A separate calculation of its harmonic spectrum, by frozen waves, found no imaginary mode at its own wavevectors.", "The remaining notes are on the crystal's structure and ground state.", "An estimate puts this formula's other structure higher. It rests on a stored DFT result in the DFT code's r²SCAN+D4, shifted by a fit to the scale of the DFT code's r²SCAN+rVV10. Only the shift depends on a structure that a learned potential relaxed."]}, "run_times": {"this_property": ["Drawing of randomly displaced supercells: 1 s on 4 vCPUs (Intel Xeon).", "r²SCAN+rVV10 single point, 90 runs: from 10 s (64 atoms, 4 k-points) to 1.8 min (80 atoms, 12 k-points) on 16 vCPUs, summing to 57 min.", "r²SCAN DFPT permittivity and Born charges with their ground state (16 atoms, 60 k-points, further k-points of its own for the field's response): 1.9 min on 16 vCPUs (Intel Xeon).", "phono3py and FourPhonon, phonon Boltzmann transport with three-phonon scattering and randomly sampled four-phonon processes, after a fit of force constants to given forces (16 atoms, 486 three-phonon q-points): 5.8 min on 16 vCPUs (AMD EPYC).", "Together these used 17 vCPU-hours."]}}